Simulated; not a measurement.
{"material": "R-3m PtCoO₂(11-20) on P4/mbm Ta₃B₂(100)", "family": "joints between two conductors", "design": {"substrate": "Ta3B2", "film": "PtCoO2", "fit": 1}, "method": "One abrupt interface between two stoichiometric slabs in vacuum, at 0 K, with the film strained to the substrate. Indices are on the axes of each space group's standard setting. Each crystal was relaxed beforehand in r²SCAN+rVV10 in VASP. The learned potential PET-MAD ranked its faces and endings, and with D3 chose the arrangement, and but for magnetic metals and some other magnets set the film's thinning and inner displacements and each slab's far face, which DFT holds as they are. r²SCAN+rVV10 in our DFT code (PAW, 480 eV, dipole correction) relaxed up to 6 Å on each side of the interface, and the same atoms of each slab alone, for up to three pairs of endings. The values are those of the pair with the highest work of separation less the cost of its two cuts, which is the potential's less what the bare slabs gain in DFT.", "check_against_measurements": {"summary": "The works were compared with published values for 30 pairs. The 6 pairs of solid elements, whose values rest on estimated surface energies, were 0.27 J/m² off (root mean square), but the 24 of a metal on a carbide, nitride or boride, mostly measured as liquid drops and then raised by 28% (the median by which the solid metals' calculated surface energies exceed their liquids' measured surface tensions), were 1.3 J/m² too high on average, and their differences hardly beat predicting none (1.15 against 1.26 J/m²). The work functions of 41 faces, nearly all of elements, were 0.31 eV off, and 0.11 eV too low on average. Works between other compounds, and the distance, are unchecked. About a fifth of the library was added after this comparison: most of its magnets, ordered alloys and semimetals, every crystal of over 24 atoms, and those with Pr, Nd or a noble gas.", "properties": {"work of separation": {"bar": "missed, with an error in a change of 1.18 J/m², against a bar of 0.45 and 1.44 for predicting no change", "least_change_taken_as_resolved": "1.45 J/m²"}, "contact potential": {"bar": "missed, with an error in a change of 0.41 eV, against a bar of 0.30 and 0.82 for predicting no change", "least_change_taken_as_resolved": "0.45 eV"}}}, "warnings": ["Nothing tests how far the two crystals would react in time, or whether this interface could be grown. Other faces, endings or oxygen contents can give very different values."], "caution": "Some of these results are doubtful; see the notes after them.", "substrate": {"formula": "Ta3B2", "space_group": "P4/mbm", "lattice_lengths_A": [6.169, 6.169, 3.28], "face": "(100)", "cells_in_the_ending": 1, "outer_planes_before_relaxing": "Ta, B at 0.7 Å, Ta at 1.1 Å, Ta at 2.0 Å", "on_the_relaxed_bare_face": "each element's outermost atom lies at a depth of 0.0 Å for Ta and 0.8 Å for B", "bare_work_function_eV": 3.61}, "film": {"formula": "PtCoO2", "space_group": "R-3m", "lattice_lengths_A": [2.815, 2.815, 17.819], "face": "(11-20)", "cells_in_the_ending": 1, "outer_planes_before_relaxing": "PtCoO₂, PtCoO₂ at 1.4 Å, PtCoO₂ at 2.8 Å", "on_the_relaxed_bare_face": "each element's outermost atom lies at a depth of 0.0 Å for O, 0.1 Å for Co and 0.2 Å for Pt", "note": "The lattice lengths are the unstrained crystal's, and the bare levels the strained film's.", "bare_work_function_eV": 4.95}, "fit": "2 cells of PtCoO₂(11-20) on 3 of Ta₃B₂(100), with [2-201] along [01-1], in 60.7 Å² and 132 atoms; the film is strained by +3.9% and +0.9% in the plane and −1.4% along its normal", "values": {"work_of_separation_J_per_m2": 5.03, "shortest_distance_across_A": 1.95, "contact_potential_eV": 1.34}, "standard_errors": {}, "definitions": {"work_of_separation_J_per_m2": "The energy to part the interface into two relaxed slabs, with the film still strained.", "shortest_distance_across_A": "The shortest distance between an atom of the substrate and one of the film.", "contact_potential_eV": "The film's work function less the substrate's, on the bare faces that join."}, "search": ["the learned potential PET-MAD, with D3's dispersion, relaxed 30 placings of 3 pairs of endings, and has a work of separation of 5.09 J/m² for this one", "Ta₃B₂ ends, before relaxing and in one cell of its face, in Ta, B at 0.7 Å, Ta at 1.1 Å, Ta at 2.0 Å", "PtCoO₂ ends, before relaxing and in one cell of its face, in PtCoO₂, PtCoO₂ at 1.4 Å, PtCoO₂ at 2.8 Å"], "other_endings": ["in the same DFT with Ta₃B₂ ending in Ta, B at 0.4 Å, Ta at 1.1 Å, B at 1.8 Å, which ranks 0.52 J/m² behind: contact potential +0.70 eV and work of separation 4.24 J/m², with a bare work function of 4.25 eV for Ta₃B₂ and O–Ta nearest across (its joined cell's furthest atom, of Co, moved 1.43 Å; less sure, for a rearranged joined cell and the start of a reaction or of mixing)", "in the same DFT with Ta₃B₂ ending in B, Ta at 0.4 Å, Ta at 1.3 Å, B at 1.7 Å, which ranks 1.15 J/m² behind: contact potential +0.33 eV and work of separation 3.89 J/m², with a bare work function of 4.62 eV for Ta₃B₂ and O–B nearest across (its joined cell's furthest atom, of Pt, moved 0.84 Å; less sure, for the start of a reaction or of mixing)"], "bonding": "shortest distance across 1.95 Å (O–Ta, the film's atom first); contacts within 1.17 times their covalent radii and 0.7 Å of both atoms' shortest: O–Ta 13.2 per nm² at 1.95–2.19 Å, Co–B 1.6 per nm² at 2.11 Å, Pt–B 4.9 per nm² at 2.11–2.26 Å, Co–Ta 8.2 per nm² at 2.34–2.83 Å, Pt–Ta 1.6 per nm² at 2.62 Å", "structure": {"cell_A": [[3.28, 6.169, 0.0], [-6.56, 6.169, 0.0], [0.0, 0.0, 38.4]], "symbols": "B Ta Ta B Ta B Ta Ta B Ta B Ta Ta B Ta B Ta Ta B Ta B Ta Ta B Ta B Ta Ta B Ta B Ta Ta B Ta B Ta Ta B Ta B Ta Ta B Ta B Ta Ta B Ta B Ta Ta B Ta B Ta Ta B Ta Co Pt O O Co Pt O O Co Pt O O Co Pt O O Co Pt O O Co Pt O O Co Pt O O Co Pt O O Co Pt O O Co Pt O O Co Pt O O Co Pt O O Co Pt O O Co Pt O O Co Pt O O Co Pt O O Co Pt O O Co Pt O O", "substrate_atoms": 60, "positions_from_the_learned_potential_A": [[-3.28, 8.66, 7.33], [-1.64, 10.27, 7.53], [-1.64, 7.24, 8.29], [-3.28, 11.63, 8.8], [-3.28, 9.26, 9.5], [-3.28, 6.84, 10.08], [-4.92, 5.09, 10.56], [-1.64, 8.14, 11.44], [-3.28, 9.93, 11.88], [-3.28, 6.17, 12.54], [-3.28, 8.58, 13.21], [-1.64, 10.34, 13.63], [-1.65, 7.27, 14.52], [-3.28, 11.66, 14.93], [-3.3, 9.22, 15.61], [-3.29, 6.84, 16.36], [-4.89, 5.06, 16.65], [-1.59, 8.16, 17.59], [-3.27, 9.94, 17.83], [-3.16, 6.01, 18.77], [-0.0, 2.49, 7.33], [1.64, 4.1, 7.53], [-4.92, 7.24, 8.29], [-0.0, 5.46, 8.8], [-0.0, 3.09, 9.5], [-0.0, 0.67, 10.08], [1.64, 5.09, 10.56], [-4.92, 8.14, 11.44], [-0.0, 3.76, 11.88], [0.0, 0.0, 12.54], [-0.0, 2.41, 13.21], [1.64, 4.18, 13.63], [-4.92, 7.25, 14.53], [-0.0, 5.51, 14.95], [0.0, 3.07, 15.64], [0.02, 0.68, 16.29], [1.6, 5.09, 16.68], [-4.92, 8.18, 17.62], [-0.0, 3.85, 17.89], [-3.26, 12.2, 18.61], [-0.0, 8.66, 7.33], [-1.64, 4.1, 7.53], [1.64, 7.24, 8.29], [-3.28, 5.46, 8.8], [-3.28, 3.09, 9.5], [-0.0, 6.84, 10.08], [-1.64, 5.09, 10.56], [-1.64, 1.97, 11.44], [-3.28, 3.76, 11.88], [-0.0, 6.17, 12.54], [0.0, 8.58, 13.21], [-1.64, 4.18, 13.63], [1.64, 7.27, 14.53], [-3.27, 5.49, 14.94], [0.02, 9.23, 15.6], [-0.01, 6.87, 16.26], [-1.63, 5.11, 16.68], [-1.66, 1.95, 17.62], [-3.27, 3.73, 17.93], [0.13, 6.08, 19.28], [-0.03, 6.98, 31.02], [-3.31, 10.07, 30.9], [-3.2, 12.07, 31.07], [-3.42, 8.06, 31.07], [-2.49, 6.98, 29.81], [-4.13, 3.9, 29.75], [0.83, 5.95, 29.75], [-0.9, 8.01, 29.75], [-0.03, 6.98, 28.35], [-3.32, 10.06, 28.29], [-3.31, 12.14, 28.35], [-3.32, 7.99, 28.35], [-2.5, 6.98, 26.98], [-4.14, 3.89, 26.95], [0.8, 5.97, 26.97], [-0.87, 7.98, 26.97], [-0.03, 6.98, 25.59], [-3.32, 10.06, 25.59], [-3.31, 12.13, 25.59], [-3.32, 7.99, 25.59], [-2.48, 6.97, 24.22], [-4.11, 3.88, 24.23], [0.78, 5.97, 24.18], [-0.83, 7.97, 24.17], [-0.02, 6.95, 22.74], [-3.33, 10.02, 22.85], [-3.32, 12.12, 22.9], [-3.33, 7.98, 22.85], [-2.44, 6.97, 21.51], [-4.07, 3.89, 21.53], [0.78, 5.83, 21.31], [-0.84, 8.05, 21.35], [-0.36, 8.6, 19.56], [-3.23, 9.8, 20.05], [-3.03, 11.79, 20.49], [-3.32, 7.81, 20.03], [-4.95, 6.98, 31.02], [-1.67, 3.9, 30.9], [-1.56, 5.9, 31.07], [-1.78, 1.9, 31.07], [-0.85, 0.81, 29.81], [0.79, 3.9, 29.75], [-4.09, 5.95, 29.75], [0.74, 1.84, 29.75], [-4.95, 6.98, 28.35], [-1.68, 3.9, 28.29], [-1.67, 5.97, 28.35], [-1.68, 1.82, 28.35], [-0.86, 0.81, 26.98], [0.78, 3.89, 26.95], [-4.12, 5.97, 26.97], [0.77, 1.81, 26.97], [-4.95, 6.98, 25.59], [-1.68, 3.89, 25.59], [-1.67, 5.96, 25.59], [-1.68, 1.82, 25.59], [2.41, 6.98, 24.21], [0.77, 3.88, 24.19], [-4.11, 5.96, 24.24], [0.76, 1.81, 24.22], [-4.96, 6.96, 22.87], [-1.66, 3.85, 22.77], [-1.62, 5.94, 22.85], [-1.69, 1.78, 22.73], [2.45, 6.81, 21.45], [0.72, 3.78, 21.37], [-4.0, 5.9, 21.59], [0.71, 1.77, 21.47], [-4.9, 6.87, 20.17], [-1.48, 3.89, 19.41], [-1.69, 5.92, 20.18], [1.84, 7.12, 19.54]], "relaxed_positions_A": [[-3.28, 8.66, 7.33], [-1.64, 10.27, 7.53], [-1.64, 7.24, 8.29], [-3.28, 11.63, 8.8], [-3.28, 9.26, 9.5], [-3.28, 6.84, 10.08], [-4.92, 5.09, 10.56], [-1.64, 8.14, 11.44], [-3.28, 9.93, 11.88], [-3.28, 6.17, 12.54], [-3.28, 8.58, 13.21], [-1.64, 10.34, 13.62], [-1.64, 7.27, 14.53], [-3.28, 11.65, 14.94], [-3.28, 9.23, 15.62], [-3.29, 6.83, 16.37], [-4.9, 5.09, 16.64], [-1.59, 8.16, 17.6], [-3.26, 9.97, 17.85], [-3.15, 6.02, 18.82], [-0.0, 2.49, 7.33], [1.64, 4.1, 7.53], [-4.92, 7.24, 8.29], [-0.0, 5.46, 8.8], [0.0, 3.09, 9.5], [-0.0, 0.67, 10.08], [1.64, 5.09, 10.56], [-4.92, 8.14, 11.44], [-0.0, 3.76, 11.88], [0.0, 0.0, 12.54], [0.0, 2.41, 13.21], [1.64, 4.18, 13.63], [-4.92, 7.25, 14.52], [-0.01, 5.51, 14.95], [0.01, 3.06, 15.64], [0.02, 0.68, 16.31], [1.6, 5.11, 16.67], [-4.91, 8.15, 17.63], [0.02, 3.85, 17.92], [-3.27, 12.2, 18.63], [-0.0, 8.66, 7.33], [-1.64, 4.1, 7.53], [1.64, 7.24, 8.29], [-3.28, 5.46, 8.8], [-3.28, 3.09, 9.5], [-0.0, 6.84, 10.08], [-1.64, 5.09, 10.56], [-1.64, 1.97, 11.44], [-3.28, 3.76, 11.88], [0.0, 6.17, 12.54], [0.0, 8.58, 13.21], [-1.63, 4.18, 13.63], [1.64, 7.27, 14.52], [-3.26, 5.48, 14.95], [0.02, 9.23, 15.62], [-0.01, 6.86, 16.29], [-1.62, 5.11, 16.68], [-1.66, 1.96, 17.64], [-3.26, 3.73, 17.98], [0.1, 6.11, 19.27], [-0.06, 6.99, 31.06], [-3.34, 10.07, 30.95], [-3.23, 12.08, 31.12], [-3.45, 8.07, 31.11], [-2.52, 6.99, 29.85], [-4.16, 3.9, 29.8], [0.81, 5.96, 29.8], [-0.92, 8.02, 29.8], [-0.06, 6.99, 28.4], [-3.34, 10.07, 28.33], [-3.33, 12.15, 28.4], [-3.35, 8.0, 28.4], [-2.52, 6.99, 27.02], [-4.16, 3.9, 27.0], [0.77, 5.98, 27.02], [-0.89, 7.99, 27.02], [-0.06, 6.99, 25.64], [-3.34, 10.07, 25.64], [-3.33, 12.14, 25.64], [-3.35, 8.0, 25.64], [-2.51, 6.98, 24.26], [-4.15, 3.89, 24.27], [0.76, 5.96, 24.22], [-0.86, 7.99, 24.22], [-0.05, 6.96, 22.78], [-3.37, 10.04, 22.9], [-3.35, 12.12, 22.94], [-3.36, 8.0, 22.89], [-2.47, 7.0, 21.53], [-4.11, 3.9, 21.6], [0.73, 5.84, 21.34], [-0.87, 8.06, 21.41], [-0.44, 8.61, 19.59], [-3.26, 9.82, 20.07], [-3.04, 11.81, 20.53], [-3.34, 7.82, 20.04], [-4.98, 6.99, 31.06], [-1.7, 3.91, 30.95], [-1.59, 5.91, 31.12], [-1.81, 1.9, 31.11], [-0.88, 0.82, 29.85], [0.76, 3.9, 29.8], [-4.11, 5.96, 29.8], [0.72, 1.85, 29.8], [-4.98, 6.99, 28.4], [-1.7, 3.9, 28.33], [-1.69, 5.98, 28.4], [-1.71, 1.83, 28.4], [-0.88, 0.82, 27.02], [0.76, 3.9, 27.0], [-4.15, 5.98, 27.02], [0.75, 1.82, 27.02], [-4.98, 6.99, 25.64], [-1.7, 3.9, 25.64], [-1.69, 5.97, 25.64], [-1.71, 1.83, 25.64], [2.38, 6.99, 24.25], [0.75, 3.9, 24.23], [-4.14, 5.96, 24.29], [0.73, 1.83, 24.26], [-4.98, 6.97, 22.91], [-1.69, 3.87, 22.83], [-1.66, 5.96, 22.89], [-1.72, 1.79, 22.78], [2.43, 6.82, 21.48], [0.67, 3.79, 21.45], [-4.04, 5.94, 21.63], [0.69, 1.77, 21.53], [-4.91, 6.87, 20.16], [-1.5, 3.9, 19.39], [-1.7, 5.95, 20.24], [1.81, 7.1, 19.53]], "largest_force_eV_per_A": 0.014}, "notes_on_the_results": {"warnings": ["The joined cell has rearranged, moving an atom of Co in PtCoO₂ by 1.7 Å, and another search could end elsewhere.", "The crystals have begun to react or mix, and the values include that. These atoms have lost at least half of their shortest bonds to their own crystal, and are bonded to the other: 1 Co of PtCoO₂ (from O to B), 1 Pt of PtCoO₂ (from O to B) and 1 O of PtCoO₂ (from Co to Ta)."]}, "run_times": ["structure search with the learned potential PET-MAD and D3 (132 atoms): 312 s on 16 vCPUs (AMD EPYC).", "r²SCAN+rVV10 relaxation of a slab in our DFT code, 7 runs (60 to 132 atoms): 57 to 859 s each on 16 vCPUs (AMD EPYC, Intel Xeon).", "r²SCAN+rVV10 single point of a slab in our DFT code, 7 runs (60 to 132 atoms): 64 to 604 s each on 16 vCPUs (Intel Xeon)."]}